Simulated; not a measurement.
{"material": "amorphous Al₆₁Si₃₉ oxide", "family": "silicate glasses and oxynitrides", "design": {"base": "Si", "second": "Al", "second_percent": 61, "third": null, "third_percent": 0, "fourth": null, "fourth_percent": 0, "nitrogen": 0}, "nominal_atomic_percent": {"Al": 22.63, "O": 62.89, "Si": 14.47}, "method": "One cell of this glass, which learned potentials quenched from the melt and DFT then relaxed. One cell's values scatter about the glass's. Springs kept the hot anions from pairing. So fast a quench leaves more disorder than a real glass has, and the composition may really crystallise or unmix. VASP then calculated the cells in r²SCAN+rVV10 at one k-point, without spin. A cell counts as relaxed if no force is over 0.15 eV/Å. A learned potential proposes how the ions follow a strain or a field, and directions in which it slides are pinned. That can leave one cell's modulus a fifth too high. The moduli are Voigt's averages, an upper bound. Neighbours are counted within 1.32 times the cation's usual distance to its three nearest anions, and their means are over the cations. The mean bond length averages each kind of bond's median. The formation energy is from the elements' crystals and molecules, whose runs had their own cutoff and k-meshes, with no correction. The electrons' responses are plain r²SCAN's. The spectrum is of independent electrons on a finer mesh, with the empty bands raised by HSE06's shift. Tauc's line is fitted where α is 30,000 to 200,000 per cm, and no gap is given where it ends well below the cells' lowest transitions. The index is at 633 nm, from ε∞ in a finite field, with that spectrum's dispersion.", "check_against_measurements": {"summary": "Against measurements on dense films and bulk glasses of oxides and oxynitrides, this method's mean error, and its root-mean-square error in a change, were: density 1% low and 5% (45 cases); Young's modulus 18% low and 21% (29 cases); index 1% high and 3% (34 cases); dielectric constant κ 3% low and 37% (76 cases); Tauc gap 13% low and 23% (31 cases, and 1 with no value). Over amorphous materials of all sorts, they were 1% high and 2% for 50 bond lengths, and 1% high and 13% for 53 coordination numbers. No formation energy or thermal conductivity was compared.", "properties": {"density": {"bar": "met", "least_change_taken_as_resolved": "12%"}, "Young's modulus": {"bar": "missed, with an error in a change of 21% (23% among films), against a bar of 11% and 64% for predicting no change", "least_change_taken_as_resolved": "26%"}, "refractive index": {"bar": "missed, with an error in a change of 4.1% among films, against a bar of 3.5% and 19% for predicting no change", "least_change_taken_as_resolved": "7%"}, "dielectric constant κ": {"bar": "missed, with an error in a change of 37% (45% among films), against a bar of 15% and 90% for predicting no change", "least_change_taken_as_resolved": "57%"}, "Tauc gap": {"bar": "missed, with an error in a change of 23%, against a bar of 9% and 39% for predicting no change", "least_change_taken_as_resolved": "26%"}, "mean bond length": {"bar": "missed, with an error in a change of 2.7% among films, against a bar of 2% and 22% for predicting no change", "least_change_taken_as_resolved": "4%"}, "mean coordination number": {"bar": "missed, with an error in a change of 13% (15% among films), against a bar of 10% and 69% for predicting no change", "least_change_taken_as_resolved": "17%"}}}, "atoms_in_the_cell": {"Al": 22, "O": 61, "Si": 14}, "density_g_per_cm3": 2.823, "youngs_modulus_gpa": 109.52, "mean_coordination": 4.25, "mean_bond_length_angstrom": 1.734, "formation_energy_ev_per_atom": -3.079, "bulk_modulus_gpa": 77.419, "shear_modulus_gpa": 43.315, "failures": [], "structure_from_the_learned_potential": {"cubic_cell_side_angstrom": 10.508, "positions_angstrom": {"Al": [[2.767, 4.305, 5.342], [3.848, 3.902, 0.646], [9.939, 5.974, 1.239], [1.283, 1.791, 1.128], [8.158, 2.095, 7.766], [0.839, 2.46, 4.171], [9.89, 0.297, 6.047], [5.212, 4.7, 6.736], [1.774, 10.48, 3.735], [7.126, 9.243, 5.315], [5.455, 3.638, 3.554], [7.999, 0.038, 1.455], [0.767, 2.694, 7.38], [6.283, 6.775, 4.781], [6.468, 10.507, 9.759], [9.429, 8.797, 10.364], [10.378, 5.801, 9.107], [0.675, 8.13, 5.456], [7.86, 4.11, 5.283], [7.424, 6.883, 7.711], [2.601, 1.77, 9.377], [5.133, 1.343, 2.001]], "O": [[0.723, 6.569, 6.196], [5.642, 9.894, 4.757], [9.902, 4.69, 10.462], [0.446, 9.442, 6.72], [9.821, 1.616, 7.244], [1.994, 0.484, 0.121], [3.947, 4.71, 9.631], [9.155, 6.403, 7.796], [3.482, 5.288, 1.816], [6.087, 5.714, 8.146], [2.088, 3.295, 8.469], [9.166, 5.236, 5.308], [9.952, 8.283, 4.224], [5.697, 5.658, 3.19], [8.373, 2.931, 9.27], [2.492, 2.858, 0.446], [10.26, 2.061, 0.408], [4.999, 3.15, 1.771], [4.263, 7.234, 8.909], [1.606, 5.878, 8.989], [7.038, 7.557, 9.315], [1.472, 3.108, 5.787], [6.389, 0.646, 0.959], [9.903, 7.106, 10.372], [4.029, 7.642, 2.722], [8.336, 1.125, 2.73], [8.302, 10.3, 5.868], [1.637, 9.478, 2.279], [4.468, 3.983, 5.017], [1.55, 0.986, 8.101], [0.476, 0.719, 4.78], [2.222, 8.547, 4.682], [3.35, 5.022, 6.995], [5.507, 6.431, 0.604], [10.428, 4.376, 7.599], [4.652, 7.277, 5.227], [7.348, 8.052, 3.856], [9.782, 3.106, 3.706], [7.26, 3.497, 3.708], [2.623, 9.161, 8.219], [7.03, 7.756, 6.272], [4.779, 1.143, 6.462], [0.128, 9.449, 9.302], [3.186, 0.485, 4.573], [3.091, 8.619, 0.236], [1.456, 1.526, 2.78], [2.613, 6.044, 4.217], [3.919, 0.183, 1.778], [6.706, 1.073, 8.335], [4.287, 1.541, 9.132], [5.448, 3.318, 7.689], [2.045, 3.841, 3.593], [6.571, 5.278, 5.681], [8.896, 9.007, 1.807], [8.304, 3.419, 1.42], [0.946, 5.778, 2.013], [8.151, 10.037, 10.216], [8.852, 6.483, 2.445], [7.686, 2.84, 6.338], [5.31, 1.738, 3.75], [5.105, 9.577, 9.344]], "Si": [[9.186, 3.199, 0.076], [10.024, 5.59, 6.572], [4.793, 6.369, 2.044], [3.419, 7.533, 4.273], [4.713, 0.672, 4.916], [2.695, 9.878, 1.152], [3.766, 8.716, 9.273], [8.473, 2.716, 2.881], [5.243, 1.782, 7.851], [2.738, 4.833, 8.549], [2.137, 5.247, 2.845], [5.665, 6.657, 9.464], [8.834, 7.93, 3.122], [1.172, 9.882, 8.176]]}}, "structure_relaxed_by_dft": {"cubic_cell_side_angstrom": 10.491, "positions_angstrom": {"Al": [[2.755, 4.305, 5.332], [3.846, 3.896, 0.649], [9.916, 5.97, 1.23], [1.275, 1.788, 1.121], [8.15, 2.087, 7.748], [0.84, 2.455, 4.158], [9.864, 0.296, 6.041], [5.2, 4.706, 6.719], [1.763, 10.456, 3.731], [7.102, 9.23, 5.313], [5.444, 3.633, 3.551], [7.982, 0.034, 1.455], [0.772, 2.683, 7.373], [6.269, 6.763, 4.774], [6.46, 0.002, 9.738], [9.413, 8.785, 10.347], [10.362, 5.792, 9.094], [0.676, 8.115, 5.458], [7.848, 4.111, 5.268], [7.425, 6.876, 7.702], [2.607, 1.773, 9.364], [5.121, 1.336, 2.0]], "O": [[0.741, 6.551, 6.189], [5.62, 9.868, 4.734], [9.876, 4.684, 10.445], [0.433, 9.425, 6.713], [9.813, 1.599, 7.255], [2.006, 0.485, 0.121], [3.957, 4.701, 9.618], [9.15, 6.393, 7.779], [3.482, 5.281, 1.822], [6.091, 5.7, 8.13], [2.094, 3.292, 8.454], [9.161, 5.228, 5.287], [9.936, 8.266, 4.227], [5.691, 5.658, 3.195], [8.337, 2.933, 9.245], [2.482, 2.864, 0.447], [10.24, 2.06, 0.395], [4.99, 3.143, 1.772], [4.26, 7.21, 8.876], [1.607, 5.874, 8.982], [7.038, 7.548, 9.305], [1.463, 3.107, 5.776], [6.375, 0.644, 0.955], [9.884, 7.097, 10.35], [4.03, 7.647, 2.729], [8.31, 1.119, 2.735], [8.274, 10.288, 5.87], [1.628, 9.446, 2.279], [4.455, 3.985, 5.004], [1.562, 0.987, 8.088], [0.467, 0.721, 4.775], [2.217, 8.547, 4.684], [3.348, 5.023, 6.984], [5.498, 6.422, 0.605], [10.408, 4.36, 7.593], [4.64, 7.256, 5.242], [7.33, 8.04, 3.852], [9.773, 3.111, 3.675], [7.243, 3.5, 3.699], [2.614, 9.13, 8.194], [7.017, 7.749, 6.27], [4.764, 1.122, 6.459], [0.13, 9.447, 9.298], [3.167, 0.503, 4.564], [3.083, 8.588, 0.23], [1.452, 1.517, 2.77], [2.608, 6.042, 4.209], [3.919, 0.16, 1.787], [6.706, 1.066, 8.31], [4.296, 1.546, 9.127], [5.452, 3.313, 7.652], [2.038, 3.836, 3.583], [6.563, 5.269, 5.67], [8.884, 8.992, 1.808], [8.262, 3.401, 1.406], [0.942, 5.78, 1.997], [8.138, 10.021, 10.202], [8.827, 6.463, 2.444], [7.712, 2.821, 6.303], [5.299, 1.738, 3.749], [5.098, 9.557, 9.325]], "Si": [[9.156, 3.197, 0.066], [10.018, 5.573, 6.558], [4.786, 6.368, 2.048], [3.416, 7.531, 4.279], [4.696, 0.67, 4.908], [2.691, 9.847, 1.152], [3.761, 8.691, 9.247], [8.451, 2.713, 2.875], [5.244, 1.779, 7.835], [2.742, 4.832, 8.539], [2.127, 5.245, 2.837], [5.664, 6.641, 9.449], [8.818, 7.913, 3.12], [1.169, 9.867, 8.164]]}}, "run_times": ["melt and quench on the learned potential PET-MAD-S 1.6, 6 runs (97 atoms): 4,345 to 4,601 s each on 4 vCPUs (Intel Xeon).", "r²SCAN+rVV10 relaxation in VASP, 6 runs (97 atoms): 208 to 385 s each on 16 vCPUs (AMD EPYC, Intel Xeon).", "r²SCAN response to a field in VASP, 4 runs (97 atoms): 440 to 895 s each on 16 vCPUs (AMD EPYC, Intel Xeon).", "r²SCAN response to a field in VASP (again, by damped steps, as the Born charges had missed their sum rule) (97 atoms): 860 s on 16 vCPUs (AMD EPYC).", "r²SCAN+rVV10 force constants in VASP, 4 runs (97 atoms): 402 to 778 s each on 16 vCPUs (AMD EPYC).", "r²SCAN+rVV10 elastic constants in VASP, 6 runs (97 atoms): 532 to 1,003 s each on 16 vCPUs (AMD EPYC, Intel Xeon).", "HSE06 levels in VASP, 4 runs (97 atoms): 113 to 184 s each on 16 vCPUs (AMD EPYC, Intel Xeon).", "r²SCAN optical spectrum in VASP, 4 runs (97 atoms): 339 to 638 s each on 16 vCPUs (AMD EPYC)."]}